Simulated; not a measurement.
{"formula": "HfGa12", "space_group": "Im-3", "property": "plasma frequency and Fermi velocity", "method": {"name": "r²SCAN", "program": "The DFT code and BoltzTraP2 26.3.1", "known_error": "In our tests on 28 metals, its plasma frequencies missed the measured ones by 13% in the median and were mostly too high, most of all in the magnets Fe and FeSn, at 1.7 and 2.6 times the measured."}, "notes": ["BoltzTraP2 interpolated the bands from 2493 irreducible k-points. The sums over the Fermi surface are at 300 K, without spin–orbit coupling. The plasma frequency is Drude's, unscreened. All electrons are taken to have one mean free path λ, which isn't calculated. Correlations that make electrons heavier are left out."], "structure": {"cell": {"a": 7.726}, "sites": [["Hf", "2a", 0, 0, 0], ["Ga", "24g", 0, 0.1915, 0.3155]], "relaxed_in": "r²SCAN", "starting_structure": "a calculated one from the Open Quantum Materials Database"}, "values": {"plasma_frequency_eV": 5.71, "rms_fermi_velocity_1e5_m_per_s": 6.87, "resistivity_times_mean_free_path_1e-16_ohm_m2": 11.4}, "ground_state": {"method": "r²SCAN", "program": "dft", "energy_above_hull_meV_per_atom": 101, "magnetic_order": "none"}, "notes_on_the_results": {"notes": ["On their own k-mesh, these sums have 0.47 states per eV and atom at the Fermi level."]}, "run_times": {"this_property": ["r²SCAN single point with band energies (13 atoms, 6×6×6 k-mesh, bands at 24 k-points): 10 s on 4 vCPUs (AMD EPYC).", "r²SCAN single point with band energies, 11 runs (13 atoms, 6×6×6 k-mesh): from 10 s (bands at 57 k-points) to 73 s (bands at 1,247 k-points) on 16 vCPUs (Intel Xeon), summing to 5.8 min.", "BoltzTraP2, band interpolation and Boltzmann transport, 6 runs (13 atoms, 6 bands): from 8 s (24 irreducible k-points) to 66 s (2,493 irreducible k-points) on 4 vCPUs (AMD EPYC), summing to 1.9 min.", "Together these used 1.7 vCPU-hours."]}}